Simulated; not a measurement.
{"formula": "Y5Pb3", "space_group": "P6_3/mcm", "property": "relaxed structure and ground state", "method": {"name": "PBE", "program": "VASP 6.6.1", "in_general": "The crystal is relaxed with density functional theory in VASP, a plane-wave PAW code, using PBE, a GGA functional, with spin. DFT starts from a learned potential's guess (PET-MAD or PET-OMat) where that lies near the starting structure, and from the starting structure too where the guess goes far. A few collinear magnetic orders are tried wherever a moment survives, and the relaxation keeps the starting symmetry unless such an order lowers it. All this is at 0 K, for perfectly ordered crystals, without zero-point energy, spin–orbit coupling, a Hubbard U or long-range dispersion forces. VASP gives the energies, forces and stresses, and our own optimiser moves the atoms and the cell, with the stress corrected for the finite cutoff."}, "values": {"volume_Å3_per_atom": 29.66, "density_g_per_cm3": 7.46, "formation_energy_eV_per_atom": -0.595, "band_gap_eV": 0.0, "magnetic_order": "none"}, "structure": {"cell": {"a": 9.069, "c": 6.662}, "sites": [["Y", "4d", "1/3", "2/3", 0], ["Y", "6g", 0.238, 0, 0.25], ["Pb", "6g", 0.6055, 0, 0.25]], "relaxed_in": "PBE", "starting_structure": "a calculated one from the Materials Project", "before_relaxation": {"space_group": "P6_3/mcm", "cell": {"a": 9.034, "c": 6.658}, "sites": [["Y", "4d", "1/3", "2/3", 0], ["Y", "6g", 0.2389, 0, 0.25], ["Pb", "6g", 0.6065, 0, 0.25]]}}, "notes_on_the_results": {"notes": ["Relaxed Y₅Pb₃: space group P6_3/mcm, 16 atoms in the primitive cell, 29.66 Å³ per atom, 7.46 g/cm³", "Neighbours: Y1 has 6 Pb at 3.25 Å and 8 Y (2 at 3.33 and 6 at 3.91 Å). Y2 has 5 Pb (2 at 3.12, 1 at 3.33 and 2 at 3.62 Å) and 10 Y (2 at 3.74, 4 at 3.91 and 4 at 3.97 Å). Pb has 9 Y at 3.12 to 3.62 Å. The shortest Pb–Pb distance is 3.84 Å.", "Formation energy: −0.595 eV per atom, from hcp Y (space group P6_3/mmc) and fcc Pb (space group Fm-3m).", "Magnetism: no moments. No lower state came from starting with parallel spins.", "Band gap (PBE): none, so it is a metal. The density of states at the Fermi level, averaged over about 0.1 eV, is 0.59 per eV per atom."]}, "run_times": {"this_calculation": ["VASP, PBE single point, 4 runs (16 atoms): from 87 s (80 k-points, light settings) to 3.1 min (150 k-points) on 32 vCPUs (AMD EPYC), summing to 8.8 min.", "The learned potential PET-OMat, finite-difference Hessian to precondition DFT's relaxation (16 atoms): 9 s on 4 vCPUs (AMD EPYC).", "VASP, PBE relaxation (16 atoms, 80 k-points, 3 steps): 5.7 min on 32 vCPUs (AMD EPYC).", "VASP, PBE single point with band energies (16 atoms, 150 k-points, bands at 35 k-points): 6.1 min on 32 vCPUs (AMD EPYC).", "Together these used 11 vCPU-hours."]}}